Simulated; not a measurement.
{"formula": "Ba6Y2W3O18", "space_group": "R-3m", "property": "dielectric response", "method": {"name": "r²SCAN perturbation theory, at 0 K", "program": "dft", "known_error": "In our tests against measurements, in r²SCAN, electronic permittivities under 5, in transition metals' compounds, were typically 10% off (4 crystals), and static ones from 20 to 40 were 16% off (20, mostly measured at room temperature)."}, "notes": ["The indices and the reflectance, at normal incidence, hold well below the gap and above the vibrations, and the polarisability is by Clausius and Mossotti's relation. A single permittivity is a mean over directions, and the single index and the reflectance follow from the mean electronic permittivity. The principal indices are listed lowest first, and the birefringence is their spread.", "Tensors have x along a and y in the plane of a and b, and a Born tensor is that of the atom at its site's listed position, with a row for each direction of the field. An element's sites are numbered in the structure's order.", "The listed frequencies are harmonic, at Γ and transverse, with each degenerate set given once. Stability away from Γ wasn't calculated.", "The values leave out spin–orbit coupling.", "The remaining notes are on the crystal's structure and ground state.", "In a wide-gap oxide of Ti, V, Nb, Ta, Mo or W, the gap in r²SCAN is typically 0 to 15% below the measured edge of absorption, by our tests."], "caution": "Some of these results are doubtful; see the notes after them.", "values": {"static_permittivity": 31.7, "electronic_permittivity": 4.35, "ionic_permittivity": 27.4, "refractive_index": 2.08, "principal_refractive_indices": [2.052, 2.101, 2.101], "birefringence": 0.05, "reflectance_below_the_gap": 0.124, "electronic_polarisability_Å3_per_formula_unit": 54.2, "static_permittivity_tensor": [[35.8, 0, 0], [0, 35.8, 0], [0, 0, 23.6]], "electronic_permittivity_tensor": [[4.42, 0, 0], [0, 4.42, 0], [0, 0, 4.21]], "born_charges_e": [{"site": "Ba1", "mean": 2.73, "tensor": [[2.9, 0, 0], [0, 2.9, 0], [0, 0, 2.4]]}, {"site": "Ba2", "mean": 3.1, "tensor": [[3.01, 0, 0], [0, 3.01, 0], [0, 0, 3.29]]}, {"site": "Ba3", "mean": 2.68, "tensor": [[2.71, 0, 0], [0, 2.71, 0], [0, 0, 2.63]]}, {"site": "Y", "mean": 4.75, "tensor": [[4.92, 0, 0], [0, 4.92, 0], [0, 0, 4.41]]}, {"site": "W1", "mean": 7.4, "tensor": [[7.58, 0, 0], [0, 7.58, 0], [0, 0, 7.04]]}, {"site": "W2", "mean": 6.62, "tensor": [[6.87, 0, 0], [0, 6.87, 0], [0, 0, 6.12]]}, {"site": "O1", "mean": -2.75, "tensor": [[-3.26, 0.79, 1.11], [0.79, -2.35, -0.64], [0.98, -0.56, -2.66]]}, {"site": "O2", "mean": -2.72, "tensor": [[-3.25, 0.81, 1.23], [0.81, -2.32, -0.71], [1.15, -0.67, -2.6]]}, {"site": "O3", "mean": -2.39, "tensor": [[-2.94, 0.79, 0.71], [0.79, -2.02, -0.41], [0.98, -0.57, -2.2]]}], "infrared_active_frequencies_cm-1": [57, 87, 93, 101, 111, 117, 119, 128, 146, 213, 224, 236, 261, 283, 298, 308, 403, 405, 428, 536, 573, 582, 674, 756, 846], "permittivity_that_each_adds": [4.5, 1.66, 0.35, 1.87, 7.58, 0.01, 0.02, 0.05, 0.26, 2.4, 2.23, 0.67, 2.44, 0.27, 1.45, 0.03, 0.02, 0.01, 0.0, 0.45, 0.32, 0.51, 0.28, 0.0, 0.0], "other_optical_frequencies_cm-1": [33, 57, 69, 84, 89, 92, 98, 102, 102, 112, 118, 126, 149, 204, 209, 221, 228, 237, 260, 272, 394, 410, 410, 423, 438, 536, 593, 663, 723, 841, 849], "highest_polar_longitudinal_frequency_cm-1": 848}, "structure": {"cell": {"a": 5.894, "c": 42.906}, "sites": [["Ba", "6c", 0, 0, 0.0884], ["Ba", "6c", 0, 0, 0.1872], ["Ba", "6c", 0, 0, 0.3639], ["Y", "6c", 0, 0, 0.2752], ["W", "3a", 0, 0, 0], ["W", "6c", 0, 0, 0.4491], ["O", "18h", 0.1531, 0.8469, 0.4186], ["O", "18h", 0.1546, 0.8454, 0.9743], ["O", "18h", 0.1579, 0.8421, 0.5302]], "relaxed_in": "r²SCAN", "starting_structure": "a guess, made by putting other elements into another crystal's structure, and relaxing or resizing it with learned potentials"}, "ground_state": {"method": "r²SCAN", "program": "dft", "energy_above_hull_meV_per_atom": 0, "magnetic_order": "none"}, "notes_on_the_results": {"notes": ["The k-mesh may be coarse for the vibrations. It wasn't refined further, since a small error in their forces would change the static permittivity by under 4%.", "Of the 27.4 that the ions add to the mean permittivity, 7.58 comes from the vibration at 111 cm⁻¹ (kinetic energy 57% Ba, 24% O and 18% W), 4.50 from that at 57 cm⁻¹ (79% Ba and 11% W) and 2.44 from that at 261 cm⁻¹ (66% O and 27% W). The polar vibrations' mean frequency, weighted by what each adds and taken over inverse squares, is 102 cm⁻¹.", "The lowest optical vibration's kinetic energy is 100% O, and the highest one's 100% O.", "The structure's symmetry forbids piezoelectricity."]}, "run_times": {"this_property": ["r²SCAN DFPT Γ-point phonons, permittivity and Born charges with their ground state (29 atoms, 25 k-points, further k-points of its own for the field's response): 84 s on 16 vCPUs (AMD EPYC)."]}}